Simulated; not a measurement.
{"formula": "Rb2PuO2Cl4", "space_group": "C2/m", "property": "surface energy and band edges", "of": {"face": "(1 1 0)", "termination": "Cl, with Rb at 0.16 Å beneath it as cut"}, "method": {"name": "r²SCAN+rVV10 on a slab, with HSE06 for the band edges that are marked so", "program": "dft", "known_error": "Magnets with a gap are untested, and on ten faces of other crystals ionisation energies were on average 0.8 eV too low in r²SCAN and 0.4 eV off in HSE06, and up to 1.7 and 1.1 too low."}, "notes": ["The slab was started in the crystal's magnetic order, and no other was tried at the face.", "Its f electrons can settle in other orbitals than the crystal's, which isn't checked directly. In our tests that moved a metal's surface energy by about 0.1 J/m², and made an oxide's far too high.", "The moments are sizes, for each element's outermost atoms, however deep those lie. Each is within a sphere whose radius is about 0.4 of its atom's shortest bond, so a change in that bond at the face changes the value by that alone.", "The cut breaks 16.2 Rb–Cl (3.32 to 3.48 Å) and 5.4 Rb–O (3.79 Å) bonds per nm², for the two new faces together.", "The slab's atoms weren't shaken in DFT, so any distortion that orders the orbitals at the face may have been missed. In our tests with a U on six faces whose ions have a choice of orbitals, shaking lowered two surface energies, by 12 and 23%.", "The slab is bare and stoichiometric. A learned potential (PET-OMat) chose its cut and starting positions, from which r²SCAN+rVV10 relaxed it, with its middle held. A reconstruction may have been missed.", "The remaining notes are on the crystal's structure and ground state.", "A partly filled 5f shell has several states in r²SCAN, and a calculation can end in one that is up to 0.1 eV per atom above the lowest, with another gap and another ranking of the magnetic orders.", "r²SCAN puts the filled 5f levels of plutonium too high and the empty ones too low, so the real gap may be much wider than r²SCAN's, as it was by 1.5 to 2 eV in our tests of three dioxides.", "r²SCAN+rVV10 can choose the wrong magnetic order, or give one to a crystal that really has none."], "caution": "The crystal's structure or ground state is in some doubt; see the notes after the results.", "structure": {"cell": {"a": 11.221, "b": 7.511, "c": 5.533, "beta": 98.17}, "sites": [["Rb", "4i", 0.3407, 0, 0.695], ["Pu", "2a", 0, 0, 0], ["O", "4i", 0.1174, 0, 0.2428], ["Cl", "8j", 0.1079, 0.2582, 0.7826]], "relaxed_in": "r²SCAN+rVV10", "starting_structure": "a measured one from the Crystallography Open Database", "slab": {"atoms": 54, "thickness_A": 18.7, "surface_cell": {"a": 8.21, "b": 9.22, "gamma": 101.4}}}, "values": {"surface_energy_J_per_m2": 0.23, "ionisation_energy_eV": 6.37, "electron_affinity_eV": 5.09, "ionisation_energy_hse06_eV": 7.25, "electron_affinity_hse06_eV": 4.48, "gap_at_face_eV": 1.28, "tensile_surface_stress_averaged_over_directions_N_per_m": 0.1, "outer_atoms_move_out_from_slab_middle_A": {"Cl": 0.07}, "moment_within_spheres_of_topmost_atoms_μB": {"Pu": 1.63}, "their_moment_within_spheres_in_the_crystal_μB": {"Pu": 1.63}}, "ground_state": {"method": "r²SCAN+rVV10", "program": "dft", "energy_above_hull_meV_per_atom": 0, "magnetic_order": "antiferromagnetic"}, "notes_on_the_results": {"notes": ["Spin–orbit coupling is left out, which can narrow the gap, and move a band edge by up to about 1 eV if that has Pu character.", "The remaining notes are on the crystal's structure and ground state.", "The ground state's moments on plutonium are the spins alone, without the orbital moments that spin–orbit coupling brings. The real moments on plutonium, and their order, may be quite different, or they may vanish."]}, "run_times": {"this_property": ["The learned potential PET-OMat, first guess at the structure, which DFT may not use (18 atoms): 13 s on 4 vCPUs (AMD EPYC).", "The learned potential PET-OMat, screening and relaxations of candidate slabs, 3 runs (at most 96 atoms): from 1.8 min (1 face) to 6.2 min (12 faces) on 16 vCPUs (AMD EPYC), summing to 10 min.", "r²SCAN+rVV10 relaxation in a fixed cell, 6 runs (spin-polarised, cell with vacuum): from 4.3 min (36 atoms, 6 k-points, 3 steps) to 13 min (36 atoms, 4 k-points, 6 steps) on 16 vCPUs (AMD EPYC), summing to 43 min.", "r²SCAN+rVV10 single point, 12 runs (spin-polarised): from 66 s (18 atoms, 30 k-points) to 8.7 min (54 atoms, 9 k-points, cell with vacuum) on 16 vCPUs (AMD EPYC), summing to 36 min.", "r²SCAN+rVV10 single point with band energies, 4 runs (spin-polarised): from 41 s (18 atoms, 18 k-points, bands at 1 k-point) to 10 min (54 atoms, 9 k-points, bands at 17 k-points, cell with vacuum) on 16 vCPUs (AMD EPYC), summing to 25 min.", "HSE06 single point with band energies, 2 runs (18 atoms, 18 k-points, bands at 2 k-points, spin-polarised): 5.1 to 6.3 min each on 16 vCPUs (AMD EPYC).", "PBEsol+U single point, 2 runs (18 atoms, 9 k-points, spin-polarised): 6 to 22 s each on 4 vCPUs (AMD EPYC).", "PBEsol+U single point (18 atoms, 9 k-points, spin-polarised): 23 s on 16 vCPUs (AMD EPYC).", "PBEsol+U search for the lowest filling of the orbitals (18 atoms, 9 k-points, spin-polarised, light settings): 42 s on 4 vCPUs (AMD EPYC).", "HSE06 single point, 3 runs (36 atoms, 4 k-points, spin-polarised, cell with vacuum): 39 min to 5.1 h each on 16 vCPUs (AMD EPYC), summing to 6.6 h.", "HSE06 single point, with its SCF unconverged (36 atoms, 4 k-points, spin-polarised, cell with vacuum): 6.5 min on 16 vCPUs (AMD EPYC).", "Together these used 141 vCPU-hours.", "These runs were for 3 cuts of its faces together."]}}